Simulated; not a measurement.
{"film": "amorphous Ta₃N₅", "guest": "Cu", "method": "Plane-wave PAW DFT in our DFT code, at Γ, in fixed periodic cells with one added atom of the guest. Many starts were proposed by a learned potential, and r²SCAN found every structure here, with a cutoff of 330 eV, coarse grids and a held total spin. Energies are single points at those structures, with a free spin and the program's search for lower electronic states, in r²SCAN, r²SCAN+rVV10 and PBEsol at 570 eV, and in HSE06 and DD-PBE0 at 510 eV. (The cutoffs are smooth, and the program's warnings quote their upper ends, 10% higher.) Another method may prefer another site, spin or path than r²SCAN's. DD-PBE0 is PBE0 with 1/ε∞ of exact exchange, here 0.11. A full shell with a wide gap was tested for a magnetic state only in r²SCAN. There is no spin–orbit coupling, and no thermal or zero-point term. A cell's highest filled and lowest empty Kohn–Sham levels are given where they lie at the guest, shifted for its images, which can put them outside the gap.", "cells": "The film is modelled by 5 periodic cells, with no surface, which were chosen from 8 for a low energy and a wide gap. They were quenched from the melt, with springs to keep hot anions from pairing: 3 by the learned potential NEP89, under 1 GPa, at a median of about 40 K/ps and 2 by the learned potential PET-MAD-S 1.6 at a median of about 300 K/ps. The learned potential PET-MAD-S 1.6 then annealed each briefly and kept whichever of 230 or more local disturbances lowered it, and r²SCAN+rVV10 relaxed it to zero stress. This record uses 2 of them.", "check_against_measurements": "We found no measured energy of solution or charge level to check these against. Ten ions' bonds in silica, two silicate glasses and As₂Se₃ were a mean of 3.7% from those in X-ray absorption, and mostly too long, which missed our mark of 3%. The measured ions have compensating charges nearby, which these lack, and six are in a glass of another composition.", "known_errors": "Cells scatter by a median 0.14 eV, and in 10 trials another seed's first search moved the stablest energy by a mean of 0.15 eV (each about 6% of a typical one), and at worst by 0.65 eV. In cells four times as large, 9 energies at charge +1 moved by a mean of 0.02 eV (about 1%), 16 at +2 by 0.10 eV (2%), and 10 at higher charges by 0.25 eV (5%), and at worst by 0.53 eV. About a tenth of charged sites have a potential that is centred away from the guest, and can be further off. VASP's r²SCAN, at the same structures, differed from 21 energies of solution by a mean of 0.04 eV (1.5%). A search twice as hard found a site over 0.1 eV lower for 16 of 81 charges, and ended that much higher for 3. Real films have rarer and deeper sites, and other defects, than a few small cells do, and their density may differ.", "film_alone": {"atoms_in_a_cell": {"N": 70, "Ta": 42}, "density_g_per_cm3": 10.28, "r²SCAN_permittivity_at_Γ_as_a_median_of_three_cells": {"static": 42.15, "optical": 8.98}, "gap_at_Γ_eV": {"r²SCAN": 1.71, "r²SCAN+rVV10": 1.7, "PBEsol": 1.41, "HSE06": 2.33, "DD-PBE0": 2.14}}, "definitions": "An energy of solution is that of moving one atom from its own crystal (fcc Cu, relaxed in each semilocal method on a dense mesh), or from the vacuum, to the lowest site found in a cell. Any electrons go to or from the middle of that method's gap. A real contact sets another Fermi level, and each eV higher adds the charge × 1 eV, so a negative energy needn't mean that the metal dissolves. A charge is the whole cell's, and needn't be the guest's oxidation state. Its images are corrected by Kumagai and Oba's scheme. Charges from −1 to +2 were tried. A learned potential relaxed over 100 starts in a cell, in its voids and its bonds, and at each charge r²SCAN relaxed the lowest few and some others. The guest replaces no atom, so a slow reaction with the film could end lower. A charge has values only if r²SCAN leaves no loose electron, hole or spin in the film in at least half of the cells, though the film's own bonds may take up or give a pair of electrons. A level under 0 or over the gap lies in a band. Two of the film's atoms count as bonded up to 0.33 Å over their covalent radii's sum, unless both are Si, Ge, B or P and they share two or more N, O or C neighbours. A bond is listed as broken or made only if their distance also changes by over 0.5 Å, and a metal's contacts with metals, Si or Ge aren't listed.", "stablest_charge_at_mid-gap": {"r²SCAN": "+1", "r²SCAN+rVV10": "+1", "PBEsol": "+1", "HSE06": "+1", "DD-PBE0": "+1"}, "its_mean_energy_of_solution_eV": {"from_its_crystal": {"r²SCAN": -0.49, "r²SCAN+rVV10": -0.64, "PBEsol": -0.51}, "from_the_free_atom": {"r²SCAN": -4.39, "r²SCAN+rVV10": -4.78, "PBEsol": -4.59, "HSE06": -3.75, "DD-PBE0": -3.82}}, "references'_moments_μB": {"the_free_atom": 1.0}, "mean_charge_levels_over_the_valence_edge_eV": {"r²SCAN": {"+2/+1": 0.47}, "r²SCAN+rVV10": {"+2/+1": 0.46}, "PBEsol": {"+2/+1": 0.19}, "HSE06": {"+2/+1": 0.88}, "DD-PBE0": {"+2/+1": 0.63}}, "methods_agree_on": {"the_stablest_charge": true, "the_sign_from_its_crystal": true, "the_sign_from_the_free_atom": true}, "by_charge": {"+1": {"mean_from_its_crystal_eV": {"r²SCAN": -0.49, "r²SCAN+rVV10": -0.64, "PBEsol": -0.51}, "mean_from_the_free_atom_eV": {"r²SCAN": -4.39, "r²SCAN+rVV10": -4.78, "PBEsol": -4.59, "HSE06": -3.75, "DD-PBE0": -3.82}, "r²SCAN_lowest_sites": {"cell 1": {"from_its_crystal_eV": -0.59, "charge_correction_in_that_eV": 0.05, "film's_bonds_changed": "none", "neighbours_Å": "N 1.90, N 1.92", "guest's_Bader_charge_e": 0.65, "cell's_moment_μB": 0, "atoms_within_3.6_Å_of_the_guest_xyz": "N -0.86 -1.06 1.32; N 1.30 0.66 -1.25; Ta 2.35 -1.06 -1.29; Ta -0.16 -2.80 0.71; N 0.79 2.86 0.62; N -2.13 1.80 -1.21; N 1.28 -2.66 -1.00; N -2.90 -0.88 -1.00; N 1.86 0.75 2.60; N 1.55 -2.16 1.95; Ta 2.02 2.62 -0.93; N -1.51 -2.96 -0.90; N -2.87 0.99 1.65; Ta -1.84 -0.39 2.92; Ta -3.43 0.81 -0.22"}, "cell 2": {"from_its_crystal_eV": -0.4, "charge_correction_in_that_eV": 0.03, "film's_bonds_changed": "none", "neighbours_Å": "N 2.06, N 2.06, N 2.17, N 2.20, Ta 3.12", "guest's_Bader_charge_e": 0.66, "cell's_moment_μB": 0, "highest_filled_level": {"over_the_film's_valence_edge_eV": 0.3, "share_on_the_guest": 0.43}, "atoms_within_3.6_Å_of_the_guest_xyz": "N -1.24 -0.09 -1.65; N 0.69 0.90 1.73; N -0.10 -2.16 -0.20; N 1.21 1.32 -1.27; Ta -0.74 1.78 -2.15; Ta -2.25 -1.77 -0.56; N 2.46 -1.31 -1.35; Ta -2.79 1.23 0.68; N 1.33 -2.12 1.96; Ta 2.48 1.77 1.25; N -2.34 0.27 2.31; Ta 2.11 -2.61 0.03; Ta 1.30 -0.52 3.15; Ta 2.90 0.56 -1.82; Ta -0.43 -3.22 1.42; N -3.55 -0.19 -0.54; N -2.44 2.33 -1.26"}}}, "+2": {"mean_from_its_crystal_eV": {"r²SCAN": -0.11, "r²SCAN+rVV10": -0.26, "PBEsol": 0.01}, "mean_from_the_free_atom_eV": {"r²SCAN": -4.0, "r²SCAN+rVV10": -4.39, "PBEsol": -4.07, "HSE06": -3.47, "DD-PBE0": -3.37}, "r²SCAN_lowest_sites": {"cell 1": {"from_its_crystal_eV": -0.06, "charge_correction_in_that_eV": 0.19, "film's_bonds_changed": "none", "neighbours_Å": "N 2.08, N 2.12, N 2.13, N 2.22", "guest's_Bader_charge_e": 0.95, "cell's_moment_μB": 1.0, "guest's_Hirshfeld_moment_μB": 0.45, "lowest_empty_level": {"over_the_film's_valence_edge_eV": 0.63, "share_on_the_guest": 0.41}, "atoms_within_3.6_Å_of_the_guest_xyz": "N -1.15 1.63 -0.58; N -1.90 -0.88 -0.34; N -0.01 -1.11 1.82; N 2.03 0.56 -0.69; Ta -2.65 0.80 0.42; N -0.63 -3.04 -0.31; N -2.04 0.95 2.23; Ta 0.72 -2.86 1.30; Ta -1.88 -1.88 -2.17; Ta 3.19 -1.08 -0.70; N 2.14 -2.68 -0.39; N 1.64 2.82 1.21; N -0.02 -2.13 -2.82; Ta -0.70 3.00 -1.77"}, "cell 2": {"from_its_crystal_eV": -0.15, "charge_correction_in_that_eV": 0.11, "film's_bonds_changed": {"broken": {"Ta–N": 1}}, "neighbours_Å": "N 1.92, N 1.93, N 2.02, N 2.03", "guest's_Bader_charge_e": 0.98, "cell's_moment_μB": 1.0, "guest's_Hirshfeld_moment_μB": 0.46, "highest_filled_level": {"over_the_film's_valence_edge_eV": 0.31, "share_on_the_guest": 0.27}, "lowest_empty_level": {"over_the_film's_valence_edge_eV": 1.27, "share_on_the_guest": 0.32}, "atoms_within_3.6_Å_of_the_guest_xyz": "N 1.80 -0.65 -0.06; N -0.61 -1.79 0.38; N -1.67 0.34 -1.08; N 0.79 1.73 -0.69; Ta 2.57 0.85 -1.01; N 0.49 1.38 2.54; Ta -1.06 2.23 -1.63; Ta -2.64 -1.41 0.12; Ta -1.18 -0.75 -2.82; N 0.45 0.42 -3.12; Ta 2.02 -2.35 0.76; N 1.00 -1.72 2.58; Ta -0.73 -2.81 2.01"}}}}, "charges_with_no_value": {"−1": "In r²SCAN an electron lies in the film, away from the guest, in most or all of the cells.", "0": "In r²SCAN an electron lies in the film, away from the guest, in most or all of the cells."}, "run_times": ["the guest's starting places, by geometry alone, 2 runs: 8 to 11 s each on 4 vCPUs (AMD EPYC).", "relaxations with a learned potential, and not DFT, 16 runs (113 atoms): 4 to 27 s each on one shared H100.", "relaxations at each charge, in r²SCAN at the searches' cutoff, in our DFT code, 2 runs (113 atoms): 1,226 to 3,356 s each on 16 vCPUs (Intel Xeon).", "single points in r²SCAN, then r²SCAN+rVV10, then PBEsol, with the search for lower states, in our DFT code, 6 runs (112 to 113 atoms): 168 to 893 s each on 8 vCPUs (AMD EPYC, Intel Xeon).", "single points in HSE06, then DD-PBE0, with the search for lower states, in our DFT code, 2 runs (112 atoms): 21 to 22 s each on one H200.", "single points in HSE06, then DD-PBE0, with the search for lower states, in our DFT code, 2 runs (113 atoms): 327 to 2,401 s each on 16 vCPUs (AMD EPYC, Intel Xeon).", "relaxations of the film with the guest taken out, in r²SCAN at the searches' cutoff, in our DFT code, 2 runs (112 atoms): 86 to 138 s each on 4 vCPUs (AMD EPYC).", "relaxations at each charge, in r²SCAN at the searches' cutoff, in our DFT code (113 atoms): 104 s on 4 vCPUs (AMD EPYC).", "single points in HSE06, then DD-PBE0, with the search for lower states, in our DFT code, 2 runs (113 atoms): 32 to 47 s each on one H100.", "the free atom in r²SCAN, in our DFT code (1 atoms): 21 s on 8 vCPUs (AMD EPYC).", "the free atom in r²SCAN+rVV10, in our DFT code (1 atoms): 31 s on 8 vCPUs (AMD EPYC).", "the free atom in PBEsol, in our DFT code (1 atoms): 10 s on 8 vCPUs (AMD EPYC).", "the free atom in HSE06, in our DFT code (1 atoms): 35 s on 8 vCPUs (AMD EPYC).", "the free atom in DD-PBE0, in our DFT code (1 atoms): 98 s on 8 vCPUs (Intel Xeon).", "the guest's own crystal, relaxed in r²SCAN, in our DFT code (1 atoms): 8 s on 8 vCPUs (AMD EPYC).", "the guest's own crystal, relaxed in r²SCAN+rVV10, in our DFT code (1 atoms): 10 s on 8 vCPUs (AMD EPYC).", "the guest's own crystal, relaxed in PBEsol, in our DFT code (1 atoms): 7 s on 8 vCPUs (AMD EPYC)."]}